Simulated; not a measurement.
{"formula": "Ti5Cr7", "space_group": "P-3m1", "property": "plasma frequency and Fermi velocity", "method": {"name": "r²SCAN", "program": "The DFT code and BoltzTraP2 26.3.1", "known_error": "In our tests on 28 metals, its plasma frequencies missed the measured ones by 13% in the median and were mostly too high, most of all in the magnets Fe and FeSn, at 1.7 and 2.6 times the measured."}, "notes": ["BoltzTraP2 interpolated the bands from 349 irreducible k-points. The sums over the Fermi surface are at 300 K, without spin–orbit coupling, averaged over magnetic domains. The plasma frequency is Drude's, unscreened. All electrons are taken to have one mean free path λ, which isn't calculated. Correlations that make electrons heavier are left out.", "These are the figures of the magnetic order that is given, and can change much with that order.", "The remaining notes are on the crystal's structure and ground state.", "r²SCAN puts the magnetic metals Cr, Fe and Co too low in energy beside many of their compounds, so one that has been made can seem unstable, most of all where that element is among its competing phases.", "r²SCAN can give a metal moments that are too large, or that the real one lacks, and can choose the wrong order."], "caution": "The crystal's structure or ground state is in some doubt; see the notes after the results.", "structure": {"cell": {"a": 4.89, "c": 7.999}, "sites": [["Ti", "1a", 0, 0, 0], ["Ti", "2d", "1/3", "2/3", 0.065], ["Ti", "2d", "1/3", "2/3", 0.439], ["Cr", "1b", 0, 0, 0.5], ["Cr", "6i", 0.1718, 0.8282, 0.7411]], "relaxed_in": "r²SCAN", "starting_structure": "a guess, made by putting other elements into another crystal's structure, and relaxing or resizing it with learned potentials"}, "values": {"plasma_frequency_eV": 2.89, "rms_fermi_velocity_1e5_m_per_s": 2.41, "resistivity_times_mean_free_path_1e-16_ohm_m2": 16.2, "lowest_plasma_frequency_eV": 1.67, "highest_plasma_frequency_eV": 3.34, "resistivity_times_mean_free_path_along_best_axis_1e-16_ohm_m2": 12.6, "resistivity_times_mean_free_path_along_worst_axis_1e-16_ohm_m2": 38.5}, "ground_state": {"method": "r²SCAN", "program": "dft", "energy_above_hull_meV_per_atom": 146, "magnetic_order": "antiferromagnetic"}, "notes_on_the_results": {"notes": ["The plasma frequency is 3.34 eV in the ab plane and 1.67 along c, with a root mean square of 2.89. On their own k-mesh, these sums have 0.76 states per eV and atom at the Fermi level.", "The resistivity times λ is 12.6 × 10⁻¹⁶ Ω m² in the ab plane and 38.5 along c, with a harmonic mean of 16.2.", "The remaining notes are on the crystal's structure and ground state.", "In its magnetic order, a distortion strains the crystal by up to 0.3%, which is averaged out in the structure that is given."]}, "run_times": {"this_property": ["r²SCAN single point with band energies, 3 runs (12 atoms, 576 k-points, spin-polarised): from 53 s (bands at 124 k-points) to 3.9 min (bands at 320 k-points) on 16 vCPUs, summing to 6.0 min.", "BoltzTraP2, band interpolation and Boltzmann transport, 2 runs (12 atoms, 22 bands): 8 s (349 irreducible k-points) and 9 s (124 irreducible k-points) on 4 vCPUs (AMD EPYC).", "Together these used 97 vCPU-minutes."]}}